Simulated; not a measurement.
{"formula": "Mg5CuGa2", "space_group": "P6_3/mmc", "property": "relaxed structure and formation energy", "method": {"name": "r²SCAN", "program": "dft", "known_error": "On alloys and other crystals with few anions or none in our tests, it missed measured formation enthalpies by 0.05 eV per atom and volumes by 1.5% on average. Its competing phases and elements may have used any of our builds. Put on one zero, their energies agreed within 0.13 meV per atom in nine of ten, but about one magnetic run in fifty ended in another state."}, "notes": ["A learned potential took the relaxation's first steps, and DFT finished it. No distortion of lower symmetry was looked for, except any that an order of spins or orbitals brings, so the crystal may be unstable against one.", "The hull is built from a list of measured and predicted phases of these elements, in the same method. Most of those were relaxed by a learned potential and then loosely by DFT, which in a few left the potential's cell as it was.", "In our tests the cohesive energies of 22 transition metals missed by 0.4 eV per atom on average, and a compound carries its elements' errors in proportion.", "The states at the Fermi level are averaged over about 0.1 eV.", "A label such as Mg1 counts that element's sites, in the structure's order.", "The formation energy is relative to hcp Mg, fcc Cu and α-Ga.", "Our list of phases has no other structure of this formula, so none was compared."], "structure": {"cell": {"a": 4.566, "c": 17.282}, "sites": [["Mg", "2c", "1/3", "2/3", 0.25], ["Mg", "4e", 0, 0, 0.1591], ["Mg", "4f", "1/3", "2/3", 0.0503], ["Cu", "2d", "1/3", "2/3", 0.75], ["Ga", "4f", "1/3", "2/3", 0.6102]], "relaxed_in": "r²SCAN", "before_relaxation": {"source": "a calculated one from the Alexandria database", "space_group": "P6_3/mmc", "cell": {"a": 4.597, "c": 17.541}, "sites": [["Mg", "2c", "1/3", "2/3", 0.25], ["Mg", "4e", 0, 0, 0.1593], ["Mg", "4f", "1/3", "2/3", 0.0495], ["Cu", "2d", "1/3", "2/3", 0.75], ["Ga", "4f", "1/3", "2/3", 0.6103]]}}, "values": {"formation_energy_eV_per_atom": -0.13, "energy_above_hull_meV_per_atom": 33, "cohesive_energy_eV_per_atom": 2.4, "band_gap_eV": 0.0, "states_at_fermi_level_per_eV_per_atom": 0.21, "unenhanced_sommerfeld_coefficient_mJ_per_K2_per_mol_of_atoms": 0.48, "density_g_per_cm3": 3.45, "volume_Å3_per_atom": 19.5, "magnetic_order": "none", "dimensions_of_bonding": 3, "is_polar": false, "nearest_neighbours_Å": {"Cu–Ga": 2.42, "Mg–Cu": 2.64, "Mg–Ga": 2.77}, "neighbours": {"Mg1": "3 Cu at 2.64 Å and 8 Mg (6 at 3.07 and 2 at 3.45 Å)", "Mg2": "3 Ga at 2.77 Å, 7 Mg (3 at 3.07, 1 at 3.14 and 3 at 3.24 Å) and 3 Cu at 3.07 Å", "Mg3": "4 Ga (1 at 2.77 and 3 at 2.83 Å) and 7 Mg (3 at 3.16, 3 at 3.24 and 1 at 3.45 Å)", "Cu": "2 Ga at 2.42 Å and 9 Mg (3 at 2.64 and 6 at 3.07 Å)", "Ga": "1 Cu at 2.42 Å and 7 Mg (4 at 2.77 and 3 at 2.83 Å)"}, "lowest_mixture_of_other_formulas": [{"formula": "Mg5Ga2", "space_group": "Ibam", "share_of_atoms": 0.7, "formation_energy_eV_per_atom": -0.142, "structure_is_from": "the Materials Project"}, {"formula": "Mg2Cu3Ga", "space_group": "P6_3/mmc", "share_of_atoms": 0.15, "formation_energy_eV_per_atom": -0.238, "structure_is_from": "Alexandria"}, {"formula": "Mg3Cu2Ga", "space_group": "Fd-3m", "share_of_atoms": 0.15, "formation_energy_eV_per_atom": -0.192, "structure_is_by_analogy": true}], "energy_above_that_mixture_meV_per_atom": 33}, "notes_on_the_results": {"notes": ["No moments survive from a start with parallel spins."]}, "run_times": {"relaxation_and_ground_state": ["The learned potential PET-MAD, first guess at the structure, which DFT may not use (16 atoms): 11 s on 4 vCPUs (AMD EPYC).", "r²SCAN single point, 4 runs (16 atoms): from 13 s (128 k-points, light settings) to 32 s (363 k-points) on 4 vCPUs (Intel Xeon), summing to 94 s.", "r²SCAN relaxation (16 atoms, 192 k-points, 5 steps): 12 s on 16 vCPUs (Intel Xeon).", "r²SCAN single point with band energies (16 atoms, 243 k-points, bands at 90 k-points): 16 s on 16 vCPUs (Intel Xeon).", "Together these used 14 vCPU-minutes."]}}